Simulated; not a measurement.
{"formula": "Ru2ZnP", "space_group": "Cmcm", "property": "relaxed structure and formation energy", "method": {"name": "r²SCAN", "program": "dft", "known_error": "On compounds other than oxides and halides in our tests, it missed measured formation enthalpies by 0.06 eV per atom and volumes by 1.6% on average. Its competing phases and elements may have used any of our builds. Put on one zero, their energies agreed within 0.13 meV per atom in nine of ten, but about one magnetic run in fifty ended in another state."}, "notes": ["A learned potential took the relaxation's first steps, and DFT finished it. No distortion of lower symmetry was looked for, except any that an order of spins or orbitals brings, so the crystal may be unstable against one.", "The hull is built from a list of measured and predicted phases of these elements, in the same method. Most of those were relaxed by a learned potential and then loosely by DFT, which in a few left the potential's cell as it was.", "In our tests the cohesive energies of 22 transition metals missed by 0.4 eV per atom on average, and a compound carries its elements' errors in proportion.", "The states at the Fermi level are averaged over about 0.1 eV.", "The formation energy is relative to hcp Ru, hcp Zn and black P (measured enthalpies usually start from red P or else from white P, which lies higher).", "Our list of phases has no other structure of this formula, so none was compared."], "structure": {"cell": {"a": 3.1, "b": 11.588, "c": 6.013}, "sites": [["Ru", "8f", 0, 0.1377, 0.0042], ["Zn", "4c", 0, 0.4912, 0.25], ["P", "4c", 0, 0.7144, 0.25]], "relaxed_in": "r²SCAN", "before_relaxation": {"source": "a guess, made by putting other elements into another crystal's structure, and relaxing or resizing it with learned potentials", "space_group": "Cmcm", "cell": {"a": 3.096, "b": 11.561, "c": 6.028}, "sites": [["Ru", "8f", 0, 0.1407, 0.0023], ["Zn", "4c", 0, 0.4906, 0.25], ["P", "4c", 0, 0.7129, 0.25]]}}, "values": {"formation_energy_eV_per_atom": -0.436, "energy_above_hull_meV_per_atom": 0, "cohesive_energy_eV_per_atom": 4.8, "band_gap_eV": 0.0, "states_at_fermi_level_per_eV_per_atom": 0.44, "unenhanced_sommerfeld_coefficient_mJ_per_K2_per_mol_of_atoms": 1.03, "density_g_per_cm3": 9.18, "volume_Å3_per_atom": 13.5, "magnetic_order": "none", "dimensions_of_bonding": 3, "is_polar": false, "nearest_neighbours_Å": {"Ru–P": 2.3, "Zn–P": 2.59}, "neighbours": {"Ru": "3 P (1 at 2.30 and 2 at 2.32 Å), 4 Zn (2 at 2.64 and 2 at 2.73 Å) and 7 Ru at 2.96 to 3.19 Å", "Zn": "1 P at 2.59 Å, 8 Ru (4 at 2.64 and 4 at 2.73 Å) and 4 Zn (2 at 3.01 and 2 at 3.10 Å)", "P": "6 Ru (2 at 2.30 and 4 at 2.32 Å) and 1 Zn at 2.59 Å"}, "lowest_mixture_of_other_formulas": [{"formula": "Ru4ZnP2", "space_group": "Pnma", "share_of_atoms": 0.438, "formation_energy_eV_per_atom": -0.458, "structure_is_from": "Alexandria"}, {"formula": "Ru3P2", "space_group": "P-3m1", "share_of_atoms": 0.312, "formation_energy_eV_per_atom": -0.557, "structure_is_from": "Alexandria"}, {"formula": "RuZn3", "space_group": "I4/mmm", "share_of_atoms": 0.25, "formation_energy_eV_per_atom": -0.175, "structure_is_from": "the Materials Project"}], "energy_above_that_mixture_meV_per_atom": -18}, "notes_on_the_results": {"notes": ["Through its 3 P, Ru shares edges with 3 Ru, and corners with 9 Ru (Ru–P–Ru 83 to 135°). That count leaves out Zn.", "The relaxed crystal is itself among the listed phases, one built by analogy with a form of MgRu₂P.", "No lower state came from starting with parallel or opposed spins."]}, "run_times": {"relaxation_and_ground_state": ["The learned potential PET-MAD, first guess at the structure, which DFT may not use (8 atoms): 16 s on 4 vCPUs (AMD EPYC).", "r²SCAN single point, 10 runs (8 atoms): from 7 s (270 k-points, light settings) to 17 s (270 k-points, spin-polarised, light settings) on 4 vCPUs (AMD EPYC), summing to 2.1 min.", "r²SCAN single point, 2 runs (16 atoms, 144 k-points, spin-polarised, light settings): 8 to 9 s each on 16 vCPUs (AMD EPYC).", "r²SCAN relaxation, 2 runs (8 atoms): 7 s (400 k-points, 6 steps) and 10 s (864 k-points, 4 steps) on 16 vCPUs (AMD EPYC).", "r²SCAN single point with band energies (8 atoms, 480 k-points, bands at 374 k-points): 9 s on 16 vCPUs (AMD EPYC).", "Together these used 21 vCPU-minutes."]}}